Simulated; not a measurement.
{"formula": "Bi3ScO6", "space_group": "R-3", "property": "spin–orbit splittings at the band edges", "method": {"name": "r²SCAN with spin–orbit coupling", "program": "dft", "known_error": "In our tests on 11 semiconductors with no atom heavier than tellurium, r²SCAN's split-off energies were typically 5% under the measured ones (in Carrier and Wei, arXiv:cond-mat/0403409), while its gaps are usually too narrow, and its spin splittings have had only one test against measurement (Sakano et al., arXiv:1205.3005)."}, "notes": ["The bands, and so the gap, were made self-consistent with spin–orbit coupling, with no atom moved.", "The crystal has an inversion, which with time reversal keeps every level twofold, so no band's spins are split.", "Coordinates of k are in the reciprocal axes of the conventional cell.", "The remaining notes are on the crystal's structure and ground state.", "With spin–orbit coupling a gap in r²SCAN is usually too narrow, so it needn't be nearer the real one than the gap without."], "values": {"r²SCAN_gap_without_the_coupling_eV": 2.8, "r²SCAN_gap_with_the_coupling_eV": 2.56, "valence_top_at": "zone-boundary point k = (0.5, 0.5, 0)", "conduction_bottom_at": "zone-boundary point k = (0, 1, 0.5)", "valence_spin_splitting_meV": 0, "valence_spin_splitting_coefficient_α_eV_Å": 0, "conduction_spin_splitting_meV": 0, "conduction_spin_splitting_coefficient_α_eV_Å": 0}, "structure": {"cell": {"a": 10.219, "c": 10.647}, "sites": [["Bi", "18f", 0.0488, 0.2577, 0.2023], ["Sc", "3a", 0, 0, 0], ["Sc", "3b", 0, 0, 0.5], ["O", "18f", 0.0213, 0.1723, 0.8767], ["O", "18f", 0.0533, 0.1965, 0.3928]], "relaxed_in": "r²SCAN", "starting_structure": "a calculated one from the Alexandria database"}, "ground_state": {"method": "r²SCAN", "program": "dft", "energy_above_hull_meV_per_atom": 59, "magnetic_order": "none"}, "notes_on_the_results": {"notes": ["Without the coupling, neither edge is a threefold level that lies clear of the other bands, so no split-off energy is given.", "The remaining notes are on the crystal's structure and ground state.", "Without spin–orbit coupling, a wide gap in r²SCAN of an oxide of Bi is typically within about 10% of the measured edge of absorption."]}, "run_times": {"this_property": ["r²SCAN+SOC single point with band energies (20 atoms, 54 k-points, with a search for the band edges over many further k-points): 18 s on 16 vCPUs (AMD EPYC)."]}}